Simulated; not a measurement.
{"formula": "NaLi2RhF6", "space_group": "R3", "property": "effective masses", "method": {"name": "r²SCAN without spin–orbit coupling or phonons, as the bare bands' conductivity masses, averaged over each edge's carriers at 300 K", "program": "The DFT code and BoltzTraP2 26.3.1"}, "notes": ["A carrier's mass is the harmonic mean over directions.", "The distance to the next band is the least at one k-point, among the states within 0.1 eV of the edge.", "Coordinates of k are in the reciprocal axes of the conventional cell.", "The remaining notes are on the crystal's structure and ground state.", "In our tests on compounds of Rh, Ir, Pd, Pt or Au with oxygen or a halogen, the gap in r²SCAN was typically 30 to 50% narrower than HSE06's, which may itself be too wide."], "caution": "Some of these results are doubtful; see the notes after them.", "structure": {"cell": {"a": 5.182, "c": 14.384}, "sites": [["Na", "3a", 0, 0, 0], ["Li", "3a", 0, 0, 0.202], ["Li", "3a", 0, 0, 0.7199], ["Rh", "3a", 0, 0, 0.5118], ["F", "9b", 0.0058, 0.3364, 0.1049], ["F", "9b", 0.0476, 0.696, 0.2616]], "relaxed_in": "r²SCAN", "starting_structure": "a calculated one from the Alexandria database"}, "values": {"electron_mass_mₑ": 15, "electron_masses_by_direction_mₑ": {"in the ab plane": 16, "along c": 14}, "electron_density_of_states_mass_mₑ": 27, "effective_density_of_conduction_states_at_300_K_per_cm3": 3.5e+21, "conduction_bottom_at": "near k = (0.14, 0.34, 0.94)", "distance_to_the_next_conduction_band_eV": 0.02, "hole_mass_mₑ": 27, "hole_masses_by_direction_mₑ": {"in the ab plane": 37, "along c": 18}, "hole_density_of_states_mass_mₑ": 42, "effective_density_of_valence_states_at_300_K_per_cm3": 6.8e+21, "valence_top_at": "zone-boundary point k = (0.5, 0, 0.5)", "distance_to_the_next_valence_band_eV": 0.0}, "ground_state": {"method": "r²SCAN", "program": "dft", "energy_above_hull_meV_per_atom": 26, "magnetic_order": "none"}, "notes_on_the_results": {"notes": ["The conduction band comes within 0.02 eV of its bottom at the zone-boundary point k = (0, 0.5, 1) too.", "The valence band comes within 0.02 eV of its top at the zone-boundary point k = (0, 0.5, 1) too."], "on_the_method": {"known_error": "We have no test on bands as narrow as its electrons' and holes', whose masses depend strongly on the functional, and whose real carriers often hop as small polarons."}}, "run_times": {"this_property": ["r²SCAN single point with band energies, 2 runs (10 atoms, 98 k-points): 8 s (bands at 1 k-point) and 16 s (bands at 78 k-points) on 4 vCPUs (Intel Xeon).", "r²SCAN single point with band energies, 3 runs (10 atoms, 98 k-points): from 14 s (bands at 299 k-points) to 22 s (bands at 320 k-points) on 16 vCPUs (Intel Xeon), summing to 58 s.", "BoltzTraP2, band interpolation and Boltzmann transport (10 atoms, 5 bands, 345 irreducible k-points): 7 s on 4 vCPUs (AMD EPYC).", "Together these used 18 vCPU-minutes."]}}